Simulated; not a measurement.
{"formula": "K3YSb2O6", "space_group": "P-3m1", "property": "effective masses", "method": {"name": "r²SCAN without spin–orbit coupling or phonons, as the bare bands' conductivity masses, averaged over each edge's carriers at 300 K", "program": "The DFT code and BoltzTraP2 26.3.1", "known_error": "In our tests against HSE06 with spin–orbit coupling, r²SCAN's mean masses were 8% off for the electrons of 12 semiconductors and 13% off for the holes of nine, which were mostly too light."}, "notes": ["A carrier's mass is the harmonic mean over directions.", "The distance to the next band is the least at one k-point, among the states within 0.1 eV of the edge.", "The remaining notes are on the crystal's structure and ground state.", "The gap in r²SCAN is typically 20 to 30% too narrow, by our tests."], "structure": {"cell": {"a": 6.045, "c": 7.094}, "sites": [["K", "1a", 0, 0, 0], ["K", "2d", "1/3", "2/3", 0.3549], ["Y", "1b", 0, 0, 0.5], ["Sb", "2d", "1/3", "2/3", 0.8236], ["O", "6i", 0.1726, 0.8274, 0.6902]], "relaxed_in": "r²SCAN", "starting_structure": "a calculated one from the Alexandria database"}, "values": {"electron_mass_mₑ": 0.82, "electron_masses_by_direction_mₑ": {"in the ab plane": 0.72, "along c": 1.1}, "electron_density_of_states_mass_mₑ": 1.3, "effective_density_of_conduction_states_at_300_K_per_cm3": 3.5e+19, "conduction_bottom_at": "K", "distance_to_the_next_conduction_band_eV": 1.04, "hole_mass_mₑ": 1.4, "hole_masses_by_direction_mₑ": {"in the ab plane": 1.3, "along c": 1.7}, "hole_density_of_states_mass_mₑ": 1.3, "effective_density_of_valence_states_at_300_K_per_cm3": 3.9e+19, "valence_top_at": "Γ", "distance_to_the_next_valence_band_eV": 0.55}, "ground_state": {"method": "r²SCAN", "program": "dft", "energy_above_hull_meV_per_atom": 0, "magnetic_order": "none"}, "run_times": {"this_property": ["r²SCAN single point with band energies (12 atoms, 4×4×4 k-mesh, bands at 38 k-points): 8 s on 4 vCPUs (AMD EPYC).", "r²SCAN single point with band energies, 4 runs (12 atoms, 4×4×4 k-mesh): from 5 s (bands at 222 k-points) to 8 s (bands at 320 k-points) on 16 vCPUs (AMD EPYC), summing to 24 s.", "BoltzTraP2, band interpolation and Boltzmann transport (12 atoms, 4 bands, 430 irreducible k-points): 4 s on 4 vCPUs (Intel Xeon).", "Together these used 7.2 vCPU-minutes."]}}